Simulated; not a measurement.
{"formula": "Ba2PdIn4Ga3", "space_group": "P-4m2", "property": "Bader charges", "method": {"name": "r²SCAN, with Bader's analysis of the density", "program": "our DFT code", "known_error": "In our tests on over 100 crystals, our DFT code's and VASP's mean charges of an element differed by 0.01 e in the median, and by about 0.3 e at most, in perchlorates, where our DFT code's match a calculation with all the electrons."}, "notes": ["Sites are numbered by element in the order of the structure's list, and are given only where an element's atoms differ by 0.05 e or more.", "A Bader charge is not an oxidation state: in a salt it's usually smaller, and in an alloy it also counts how the atoms share the space.", "Our own script averages the atoms' charges, and gives any maximum of the density on a bond between two like atoms of a non-metal or metalloid to those atoms.", "Electrons between the atoms, as in an electride, count as an atom's unless the density has a maximum there."], "structure": {"cell": {"a": 4.779, "c": 11.317}, "sites": [["Ba", "2g", 0, 0.5, 0.2423], ["Pd", "1a", 0, 0, 0], ["In", "1c", 0.5, 0.5, 0.5], ["In", "1d", 0, 0, 0.5], ["In", "2g", 0, 0.5, 0.8824], ["Ga", "1b", 0.5, 0.5, 0], ["Ga", "2g", 0, 0.5, 0.6385]], "relaxed_in": "r²SCAN", "starting_structure": "a calculated one from the Alexandria database"}, "values": {"mean_charges_e": {"Ba": 1.25, "Pd": -0.8, "In": -0.09, "Ga": -0.45}, "charges_of_unlike_sites_e": {"In1": -0.14, "In2": -0.12, "In3": -0.04, "Ga1": -0.3, "Ga2": -0.52}, "mean_basin_volumes_Å3": {"Ba": 28.0, "Pd": 25.1, "In": 26.1, "Ga": 24.3}}, "ground_state": {"method": "r²SCAN", "program": "our DFT code", "energy_above_hull_meV_per_atom": 57, "magnetic_order": "none"}, "run_times": {"this_property": ["Our DFT code, r²SCAN single point with Bader charges (10 atoms, 384 k-points): 39 s on 4 vCPUs (AMD EPYC)."]}}